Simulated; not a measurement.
{"material": "amorphous SiO₂/largely crystalline HfO₂ with an oxide layer of 50% Li and 50% Ta", "family": "dipole layers between amorphous silica and largely crystalline hafnia", "design": {"dopant": "Li", "codopant": "Ta", "share": 50}, "added_cations_1e14_per_cm2": {"Li": 3.63, "Ta": 3.63}, "method": "Learned potentials made this structure. NEP89 quenched the two films, and PET-MAD relaxed them, and then, with every mass set to 25 u, melted the middle of the stack at 5000 K, held it at 3200 K for 4.5 ps, cooled it to 1400 K in 9 ps and then to 100 K, and relaxed it. r²SCAN at 500 eV (PAW, Γ point, dipole correction) then relaxed it for up to 12 steps, towards 0.12 eV/Å. Atoms tagged 0 stayed where the potentials put them, and those tagged 2 moved as one body. The undoped stacks' and crystalline oxides' values were calculated beforehand in the DFT code, with the same PAW files. A threshold shift is the vacuum step of a blank, which is the same stack with a layer of HfO₂, less this stack's.", "check_against_measurements": "This method missed its check: for six elements, differences between mean shifts were 0.32 V off, where 0.25 was allowed and predicting no change gives 0.44. That supports a large change's direction, and not its size. The other quantities are unchecked. No measured shift was compared for Li.", "limits": "There is no silicon channel, gate metal or fixed charge, and the layer was put at the interface by hand. The potentials have no explicit long-range electrostatics. PET-MAD's energies favour large dipoles more than r²SCAN's do, so it probably exaggerates differences between layers. The slab's free faces can set its gap. The melt's height is fixed by an assumed volume for each oxide, which the added thickness mostly repeats.", "note": "This is one small glass. Its step scatters from glass to glass by 0.6 to 1.2 V, depending on the layer, so only the mean of many is a prediction. A state's shares are as the DFT code divides it among the atoms, and another division would give other shares.", "zero_of_the_shifts": "The blank only adds HfO₂ to HfO₂, which should shift nothing, yet its vacuum step lies 0.26 ± 0.05 V from that of the stack with no layer, for an unknown cause. So the zero of these shifts is unsure by about that much, and those from the blank were mostly more negative than the measured ones.", "threshold_shift_of_all_cells_V": {"mean": -0.584, "standard_error": 0.069, "cells": 128, "mean_from_the_stack_with_no_layer": -0.319}, "r2SCAN": {"vacuum_step_hafnia_less_silica_eV": -0.493, "slab_gap_eV": 3.959, "highest_filled_state_shares": {"O": 0.95, "Si": 0.0, "Hf": 0.05, "Li": 0.0, "Ta": 0.0}, "lowest_empty_state_shares": {"O": 0.36, "Si": 0.01, "Hf": 0.12, "Li": 0.0, "Ta": 0.5}, "threshold_shift_V": -1.051, "largest_force_left_eV_per_angstrom": 0.09, "dopants": {"Li": {"effective_coordination_number": 3.45, "oxygen_bond_angstrom": 1.933, "share_of_its_oxygens_on_Si": 0.54, "share_of_its_oxygens_on_Hf": 0.54}, "Ta": {"effective_coordination_number": 4.99, "oxygen_bond_angstrom": 1.93, "share_of_its_oxygens_on_Si": 0.32, "share_of_its_oxygens_on_Hf": 0.53}}, "Si_O_Si_bridges": 43, "oxygens_on_one_Si": 10, "O_O_bonds": 0}, "structure_from_the_learned_potentials": {"cell_angstrom": [10.5, 10.5, 29.0], "elements": "O Si Si Si O O O Si O O O O O O O Si O O Si Si O O Si O O Si O O Si O Si O Si O Si O O O Si O O O O O Si Si O O O Si O O O O Si O O Si O O O O O Si O Si O Si Si Si O O O O O Hf O Hf O O Hf Hf Hf Hf Hf O O O Hf O O O O Hf O Hf O O O O O O O O O O O O O Hf O Hf Hf O Hf Hf O O O O Hf Hf O O O Hf O O Hf O Hf Hf Hf O O O Hf O O O O Hf O O Li O Ta O O Li O O Ta O O O Li O O Ta Li Ta O O", "tags": "11101010011010101100010010001110100001111110111101101010100001010011101011112111111121212122222122121222122212212221111121112221112222112212212111111111111111111111", "positions_angstrom": [[0.854, 5.909, 12.784], [5.642, 9.596, 10.034], [2.244, 3.44, 16.297], [6.634, 8.382, 7.556], [5.038, 0.407, 9.347], [3.826, 2.789, 8.871], [8.123, 9.688, 13.261], [9.465, 2.589, 8.324], [0.504, 2.255, 7.86], [8.692, 6.257, 12.824], [3.625, 6.0, 14.034], [0.215, 10.23, 7.818], [4.204, 2.722, 13.134], [9.564, 5.928, 6.137], [4.423, 8.544, 10.236], [0.152, 10.073, 6.182], [1.718, 1.612, 12.555], [6.049, 2.624, 10.322], [8.408, 1.641, 5.887], [4.251, 2.934, 7.331], [5.741, 6.997, 7.558], [1.826, 8.133, 9.559], [5.97, 5.375, 7.479], [7.142, 5.053, 6.415], [7.528, 4.461, 11.4], [5.689, 0.572, 6.149], [8.088, 7.968, 7.013], [10.138, 7.206, 8.447], [1.339, 0.337, 11.559], [8.289, 5.27, 16.623], [7.217, 3.705, 10.004], [8.391, 1.663, 7.522], [4.707, 1.878, 9.868], [6.766, 9.087, 8.998], [2.854, 0.858, 6.195], [1.548, 0.157, 5.523], [4.211, 0.313, 5.479], [1.153, 0.867, 10.038], [0.544, 7.138, 9.738], [8.272, 4.006, 14.075], [5.986, 0.564, 13.785], [10.256, 8.193, 13.579], [10.374, 10.401, 12.077], [4.683, 4.481, 7.032], [10.09, 6.945, 12.552], [2.98, 2.594, 12.135], [6.248, 5.568, 13.428], [8.615, 2.779, 9.762], [3.076, 2.492, 6.27], [6.531, 9.758, 13.011], [1.124, 5.656, 10.141], [6.43, 4.784, 8.915], [10.179, 7.566, 11.052], [9.149, 4.119, 7.927], [7.679, 4.995, 12.929], [2.651, 0.53, 7.805], [4.304, 8.081, 15.734], [9.586, 7.378, 6.914], [9.504, 0.503, 5.489], [8.792, 3.213, 5.488], [6.974, 1.133, 5.298], [2.375, 9.576, 11.644], [6.045, 9.573, 6.643], [2.924, 8.307, 10.755], [5.433, 1.809, 7.186], [8.686, 4.574, 6.434], [3.608, 1.652, 11.005], [9.704, 9.724, 13.376], [1.93, 5.585, 11.567], [1.196, 0.878, 8.439], [1.194, 2.269, 15.911], [10.424, 8.464, 6.016], [8.659, 2.518, 19.986], [1.741, 4.986, 16.353], [1.408, 10.445, 19.677], [10.46, 8.958, 16.272], [10.203, 1.315, 21.886], [3.07, 4.016, 19.55], [5.016, 10.472, 20.086], [2.994, 8.187, 17.921], [5.328, 1.351, 18.583], [10.203, 3.926, 19.645], [10.414, 9.054, 19.62], [6.509, 9.035, 19.56], [6.703, 5.094, 23.275], [7.156, 0.341, 18.785], [4.954, 9.046, 23.639], [4.702, 2.787, 19.821], [4.954, 7.678, 22.169], [2.508, 4.095, 11.735], [3.199, 3.844, 21.689], [6.703, 6.562, 21.88], [10.206, 3.844, 21.692], [10.202, 5.093, 23.278], [3.201, 1.315, 21.884], [8.542, 1.646, 18.162], [4.95, 3.797, 23.64], [1.456, 9.043, 23.641], [9.099, 5.487, 19.126], [10.202, 6.563, 21.885], [10.342, 2.654, 18.093], [1.455, 3.796, 23.652], [1.452, 0.986, 23.701], [8.453, 0.989, 23.7], [5.688, 6.026, 16.091], [8.449, 6.241, 23.698], [6.71, 3.842, 21.692], [4.954, 0.987, 23.694], [4.823, 7.863, 20.018], [4.953, 2.428, 22.168], [6.71, 9.091, 21.686], [1.365, 1.249, 18.099], [1.452, 7.678, 22.166], [1.452, 6.24, 23.699], [8.454, 7.68, 22.167], [3.289, 9.361, 19.658], [8.675, 2.148, 16.075], [9.916, 10.434, 18.0], [1.508, 2.687, 20.064], [1.206, 7.497, 15.962], [10.203, 10.34, 23.272], [3.69, 9.84, 16.516], [10.411, 7.612, 18.113], [6.001, 3.161, 15.043], [3.205, 6.564, 21.884], [6.705, 10.343, 23.271], [10.205, 9.092, 21.685], [1.63, 10.205, 16.674], [4.892, 7.126, 17.613], [8.48, 8.327, 19.882], [1.452, 2.431, 22.175], [8.455, 2.432, 22.173], [3.202, 10.339, 23.271], [8.458, 3.798, 23.65], [3.387, 0.504, 18.286], [1.309, 5.157, 19.231], [3.202, 5.092, 23.276], [6.706, 1.314, 21.881], [3.664, 5.661, 18.36], [4.955, 6.24, 23.702], [8.456, 9.046, 23.642], [1.737, 6.529, 17.772], [3.202, 9.091, 21.684], [3.551, 3.207, 15.421], [4.521, 4.286, 14.142], [2.676, 2.967, 17.83], [5.16, 6.846, 14.449], [8.648, 8.089, 16.439], [3.398, 0.309, 14.728], [1.846, 6.163, 14.737], [10.238, 10.428, 14.732], [6.764, 7.104, 18.435], [4.744, 1.673, 14.733], [2.942, 6.869, 11.538], [5.307, 9.174, 17.816], [6.87, 2.812, 17.67], [10.101, 1.999, 14.981], [6.332, 9.961, 11.425], [5.799, 8.4, 13.463], [7.554, 3.614, 15.93], [1.596, 0.725, 14.904], [8.503, 6.723, 17.813], [5.087, 0.991, 16.52], [1.544, 7.922, 20.067]]}, "structure_after_r2SCAN": {"cell_angstrom": [10.5, 10.5, 29.0], "elements": "O Si Si Si O O O Si O O O O O O O Si O O Si Si O O Si O O Si O O Si O Si O Si O Si O O O Si O O O O O Si Si O O O Si O O O O Si O O Si O O O O O Si O Si O Si Si Si O O O O O Hf O Hf O O Hf Hf Hf Hf Hf O O O Hf O O O O Hf O Hf O O O O O O O O O O O O O Hf O Hf Hf O Hf Hf O O O O Hf Hf O O O Hf O O Hf O Hf Hf Hf O O O Hf O O O O Hf O O Li O Ta O O Li O O Ta O O O Li O O Ta Li Ta O O", "tags": "11101010011010101100010010001110100001111110111101101010100001010011101011112111111121212122222122121222122212212221111121112221112222112212212111111111111111111111", "positions_angstrom": [[0.798, 5.945, 12.788], [5.663, 9.601, 10.074], [2.262, 3.53, 16.46], [6.634, 8.382, 7.556], [5.032, 0.416, 9.405], [3.826, 2.789, 8.871], [8.138, 9.826, 13.354], [9.465, 2.589, 8.324], [0.504, 2.255, 7.86], [8.638, 6.327, 12.801], [3.615, 6.121, 14.184], [0.215, 10.23, 7.818], [4.148, 2.792, 13.267], [9.564, 5.928, 6.137], [4.431, 8.555, 10.27], [0.152, 10.073, 6.182], [1.722, 1.668, 12.557], [6.066, 2.638, 10.319], [8.408, 1.641, 5.887], [4.251, 2.934, 7.331], [5.741, 6.997, 7.558], [1.828, 8.171, 9.582], [5.97, 5.375, 7.479], [7.142, 5.053, 6.415], [7.494, 4.466, 11.456], [5.689, 0.572, 6.149], [8.088, 7.968, 7.013], [10.138, 7.206, 8.447], [1.342, 0.382, 11.586], [8.352, 5.391, 16.773], [7.226, 3.727, 10.036], [8.391, 1.663, 7.522], [4.715, 1.904, 9.896], [6.766, 9.087, 8.998], [2.854, 0.858, 6.195], [1.548, 0.157, 5.523], [4.211, 0.313, 5.479], [1.149, 0.87, 10.043], [0.546, 7.173, 9.745], [8.224, 4.14, 14.174], [5.949, 0.648, 13.825], [10.227, 8.226, 13.585], [10.398, 10.446, 12.155], [4.683, 4.481, 7.032], [10.049, 6.996, 12.548], [2.987, 2.659, 12.2], [6.197, 5.652, 13.478], [8.628, 2.805, 9.771], [3.076, 2.492, 6.27], [6.543, 9.841, 13.081], [1.13, 5.696, 10.156], [6.43, 4.784, 8.915], [10.159, 7.604, 11.042], [9.149, 4.119, 7.927], [7.625, 5.07, 12.977], [2.651, 0.53, 7.805], [4.341, 8.168, 15.898], [9.586, 7.378, 6.914], [9.504, 0.503, 5.489], [8.792, 3.213, 5.488], [6.974, 1.133, 5.298], [2.397, 9.634, 11.66], [6.045, 9.573, 6.643], [2.923, 8.347, 10.787], [5.433, 1.809, 7.186], [8.686, 4.574, 6.434], [3.65, 1.746, 11.068], [9.724, 9.776, 13.462], [1.904, 5.634, 11.6], [1.196, 0.878, 8.439], [1.209, 2.353, 16.083], [10.424, 8.464, 6.016], [8.683, 2.661, 20.162], [1.764, 5.079, 16.505], [1.44, 10.574, 19.863], [10.481, 9.081, 16.47], [10.236, 1.472, 22.076], [3.104, 4.146, 19.725], [5.046, 10.605, 20.242], [3.029, 8.29, 18.095], [5.334, 1.474, 18.74], [10.244, 4.059, 19.832], [10.442, 9.182, 19.806], [6.539, 9.174, 19.731], [6.736, 5.251, 23.464], [7.175, 0.477, 18.936], [4.988, 9.203, 23.829], [4.725, 2.911, 19.983], [4.988, 7.835, 22.358], [2.514, 4.162, 11.795], [3.232, 4.0, 21.878], [6.736, 6.718, 22.07], [10.24, 4.0, 21.881], [10.236, 5.249, 23.467], [3.234, 1.471, 22.073], [8.549, 1.808, 18.339], [4.983, 3.953, 23.829], [1.489, 9.199, 23.83], [9.153, 5.626, 19.308], [10.235, 6.719, 22.074], [10.37, 2.79, 18.277], [1.488, 3.952, 23.841], [1.485, 1.142, 23.891], [8.486, 1.146, 23.89], [5.749, 6.122, 16.208], [8.482, 6.397, 23.888], [6.743, 3.998, 21.881], [4.987, 1.144, 23.883], [4.859, 8.005, 20.204], [4.987, 2.584, 22.357], [6.744, 9.248, 21.875], [1.382, 1.366, 18.29], [1.486, 7.834, 22.356], [1.485, 6.396, 23.888], [8.487, 7.836, 22.356], [3.308, 9.476, 19.843], [8.706, 2.308, 16.229], [9.935, 10.584, 18.195], [1.544, 2.833, 20.249], [1.203, 7.615, 16.115], [10.236, 10.496, 23.461], [3.716, 9.931, 16.688], [10.458, 7.743, 18.291], [6.016, 3.234, 15.174], [3.238, 6.72, 22.074], [6.738, 10.499, 23.46], [10.238, 9.248, 21.874], [1.65, 10.306, 16.859], [4.947, 7.228, 17.761], [8.509, 8.465, 20.062], [1.485, 2.587, 22.365], [8.488, 2.588, 22.363], [3.235, 10.496, 23.46], [8.491, 3.954, 23.84], [3.413, 0.608, 18.446], [1.349, 5.286, 19.388], [3.235, 5.248, 23.465], [6.74, 1.47, 22.07], [3.704, 5.775, 18.502], [4.988, 6.396, 23.891], [8.49, 9.202, 23.831], [1.774, 6.632, 17.921], [3.235, 9.248, 21.873], [3.563, 3.282, 15.574], [4.475, 4.373, 14.268], [2.696, 3.084, 18.003], [5.169, 6.94, 14.577], [8.66, 8.225, 16.634], [3.411, 0.386, 14.891], [1.823, 6.28, 14.884], [10.278, 10.447, 14.838], [6.801, 7.208, 18.605], [4.76, 1.751, 14.863], [2.912, 6.922, 11.592], [5.342, 9.274, 17.978], [6.884, 2.956, 17.806], [10.119, 2.037, 15.157], [6.355, 9.948, 11.473], [5.835, 8.489, 13.594], [7.567, 3.748, 16.055], [1.621, 0.781, 15.106], [8.538, 6.834, 17.98], [5.113, 1.082, 16.654], [1.577, 8.068, 20.262]]}, "run_times": ["melt and quench of 2 cells with the learned potential PET-MAD, 64 runs (164 atoms): 1,994 to 6,087 s each on 4 vCPUs (AMD EPYC, Intel Xeon).", "r²SCAN relaxation, 128 runs (164 atoms): 133 to 857 s each on 16 vCPUs (AMD EPYC, Intel Xeon).", "HSE06 single point, 4 runs (164 atoms): 592 to 781 s each on 16 vCPUs (AMD EPYC, Intel Xeon)."]}